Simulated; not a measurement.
{"formula": "CuGaTeSe", "space_group": "Cc", "property": "vacancy", "of": {"defect": "Se vacancy", "charge": 0}, "method": {"name": "r²SCAN+rVV10 supercell, relaxed in a fixed cell", "program": "dft", "known_error": "In 25 pure metals the vacancy's energy was 0.3 eV from the measured one on average and up to 1.1 eV off, and five vacancies other than O's in compounds with a gap were 0.2 to 1.1 eV too low; no alloy or metallic compound was checked, and of magnetic compounds only two oxides, whose O vacancies were 0.3 and 0.9 eV too high."}, "notes": ["It is in a supercell of 64 atoms that repeats every 11.6 Å.", "In the compound the chemical potential of Se is at most its element's, and wherever it is lower, the vacancy costs less by as much.", "Only the neutral defect was calculated, though in a crystal with a gap a charged one may cost less.", "The values leave out spin–orbit coupling.", "The remaining notes are on the crystal's structure and ground state.", "r²SCAN+rVV10 puts Cu's and Ag's filled d levels too high, so such a compound's gap is typically 0.6 to 1.1 eV too narrow, and can close."], "structure": {"cell": {"a": 8.189, "b": 8.187, "c": 7.026, "beta": 125.01}, "sites": [["Cu", "4a", 0, 0.138, 0], ["Ga", "4a", 0.0242, 0.3854, 0.4995], ["Te", "4a", 0.1337, 0.1195, 0.7503], ["Se", "4a", 0.1417, 0.3725, 0.2492]], "relaxed_in": "r²SCAN+rVV10", "starting_structure": "a calculated one from the Open Quantum Materials Database"}, "values": {"formation_energy_with_its_atom_put_in_its_element_eV": 2.93, "the_same_with_no_atom_moved_eV": 3.99, "element_as": "trigonal Se (space group P3_121)", "change_of_net_moment_muB": 0.0}, "ground_state": {"method": "r²SCAN+rVV10", "program": "dft", "energy_above_hull_meV_per_atom": 14, "magnetic_order": "none"}, "notes_on_the_results": {"notes": ["Relaxing moves the nearest atoms: 2 Cu by 0.70 to 1.11 Å inwards; 2 Ga by 0.44 to 0.56 Å inwards. The distances that shorten by 0.4 Å or more, to under 3.6 Å, are 1 Cu–Cu from 4.00 to 2.47 Å, 1 Cu–Ga from 3.91 to 2.57 Å, 2 Cu–Ga from 3.93 to 2.70 Å, 1 Cu–Ga from 4.01 to 3.05 Å and 1 Ga–Ga from 3.98 to 3.41 Å.", "The crystal's gap in r²SCAN+rVV10 is 0.67 eV, and the vacancy leaves 2.0 empty states in it, about 0.2 eV above the valence band. Its filled levels lie in the valence band or near it, so any electrons that it frees lie that low, which doesn't rule out a deep donor.", "A learned potential (PET-OMat) gave DFT its first guess. It also pushed the atoms around this vacancy to look for other minima, and the lowest that it reached in that way led DFT to a higher form. Also relaxed: the same site from a pushed guess, 0.12 eV higher (its largest move is Cu's 1.13 Å and its shortest new contact is Cu–Ga at 2.53 Å)."]}, "run_times": {"this_property": ["The learned potential PET-OMat, relaxations of a supercell with a vacancy (63 atoms, 1 defect position): 73 s on 16 vCPUs (AMD EPYC).", "r²SCAN+rVV10 relaxation in a fixed cell, 4 runs (9 k-points): from 98 s (64 atoms, 5 steps) to 2.9 min (63 atoms, 7 steps) on 16 vCPUs (Intel Xeon), summing to 9.4 min.", "r²SCAN+rVV10 single point, 9 runs (63 atoms): from 70 s (9 k-points) to 3.0 min (9 k-points, spin-polarised) on 16 vCPUs (Intel Xeon), summing to 19 min.", "r²SCAN+rVV10 single point (8 atoms, 72 k-points): 13 s on 4 vCPUs (Intel Xeon).", "Together these used 8.0 vCPU-hours.", "Its runs, timed or not, include those on the perfect crystal, but not any shared ones behind its element's energy."]}}